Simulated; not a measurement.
{"formula": "PrOI", "space_group": "P4/nmm", "property": "orbital make-up of the electronic states", "method": {"name": "r²SCAN+rVV10, with Löwdin's projections of the states", "program": "our DFT code", "known_error": "In our tests on 61 crystals, our DFT code and VASP agreed within 0.05 eV on a centre and 1 point on a share nine times in ten, but another choice of orbitals often changes a share by 10 to 60% of itself, and typically moves a centre by 0.1 eV, or by 0.3 for an early metal's d and 0.7 for a metal's p."}, "notes": ["Our DFT code projects the states on free atoms' orbitals, made orthogonal by Löwdin's method, and our own script averages over energy, so counts and shares are approximate.", "A shell's centre is the mean energy of the middle 80% of its filled states, over all its element's atoms, and its marks are the means around their 10% and 90% points. Its count includes its share of the bonds, so a formally empty shell has one too.", "What a shell has below the lowest energy that is counted, as in the 2s bands of N, O and F, is left out, so its count can be short.", "Energies are from the valence-band top, and states are counted down to −12 eV. A shell may have gaps between its marks, so its centre is a mean and needn't be a level. Weight in a distant band can pull a mark far out, and the centre too.", "The shares of the highest filled and the lowest empty state are means over any states that are degenerate with them. Those within 0.3 eV can differ, since a flatter band nearby can outweigh that state.", "The rest of the states lies in shells that aren't named, such as most elements' outer s, or in no orbital, as between the atoms. Most metals' empty p shells aren't projected on, so their neighbours' counts and shares take in part of that weight.", "The d shell of Pr is wide enough to take in part of the neighbours' states, so its weight in the filled states can be too high.", "These states are calculated without spin–orbit coupling, which would split I 5p.", "The remaining notes are on the crystal's structure and ground state.", "Pr is calculated as trivalent, with its 4f electrons held in the core, so their moment and levels are left out. Its PAW file is pslibrary's, regenerated with an added f projector that was set by agreement with VASP.", "Pr's filled 4f level can really lie above the anions' bands, and narrow the gap greatly.", "The gap in r²SCAN+rVV10 is usually too narrow, unless a real 4f level lies inside it.", "With spin–orbit coupling a gap in r²SCAN+rVV10 is usually too narrow, so it needn't be nearer the real one than the gap without.", "The ground state's values with spin–orbit coupling are our DFT code's without it, plus the changes that VASP finds in r²SCAN, since our DFT code can't add it with our PAW files that hold 4f electrons in the core."], "caution": "The crystal's structure or ground state is in some doubt; see the notes after the results.", "structure": {"origin_choice": 2, "cell": {"a": 4.107, "c": 9.202}, "sites": [["Pr", "2c", 0.25, 0.25, 0.1282], ["O", "2a", 0.75, 0.25, 0], ["I", "2c", 0.25, 0.25, 0.668]], "relaxed_in": "r²SCAN+rVV10", "starting_structure": "a measured one from the Crystallography Open Database"}, "values": {"filled_shells": {"Pr 5d": {"electrons_per_atom": 1.4, "centre_eV": -2.55, "lower_mark_eV": -5.0, "upper_mark_eV": -1.1}, "O 2p": {"electrons_per_atom": 4.8, "centre_eV": -2.21, "lower_mark_eV": -3.1, "upper_mark_eV": -0.9}, "I 5p": {"electrons_per_atom": 5.4, "centre_eV": -1.23, "lower_mark_eV": -2.6, "upper_mark_eV": -0.3}}, "shares_within_0.3_eV_of_the_valence_band_top_percent": {"I 5p": 83, "O 2p": 13, "Pr 5d": 3, "the rest": 2}, "shares_within_0.3_eV_of_the_conduction_band_bottom_percent": {"Pr 5d": 79, "O 2p": 4, "I 5p": 1, "the rest": 16}, "shares_of_the_highest_filled_state_percent": {"I 5p": 81, "O 2p": 16, "Pr 5d": 1, "the rest": 2}, "shares_of_the_lowest_empty_state_percent": {"Pr 5d": 79, "O 2p": 5, "I 5p": 1, "the rest": 14}}, "ground_state": {"method": "r²SCAN+rVV10", "program": "our DFT code", "energy_above_hull_meV_per_atom": 0, "magnetic_order_without_4f_moments": "none"}, "notes_on_the_results": {"notes": ["The remaining notes are on the crystal's structure and ground state.", "The ground state's band edges weren't searched for again with spin–orbit coupling, so its gap with that may be too wide."]}, "run_times": {"this_property": ["Our DFT code, r²SCAN+rVV10 single point with density of states (6 atoms, 108 k-points, 1,176-point k-mesh for the density of states): 8 s on 16 vCPUs (AMD EPYC)."]}}